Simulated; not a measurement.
{"formula": "Mg2RhIn", "space_group": "P6_3/mmc", "property": "orbital make-up of the electronic states", "method": {"name": "r²SCAN, with Löwdin's projections of the states", "program": "our DFT code", "known_error": "In our tests on 61 crystals, our DFT code and VASP agreed within 0.05 eV on a centre and 1 point on a share nine times in ten, but another choice of orbitals often changes a share by 10 to 60% of itself, and typically moves a centre by 0.1 eV, or by 0.3 for an early metal's d and 0.7 for a metal's p."}, "notes": ["Our DFT code projects the states on free atoms' orbitals, made orthogonal by Löwdin's method, and our own script averages over energy, so counts and shares are approximate.", "A shell's centre is the mean energy of the middle 80% of its filled states, over all its element's atoms, and its marks are the means around their 10% and 90% points. Its count includes its share of the bonds, so a formally empty shell has one too.", "Energies are from the Fermi level, and states are counted down to −12 eV, or −17 for In 5s and In 5p. A shell may have gaps between its marks, so its centre is a mean and needn't be a level. Weight in a distant band can pull a mark far out, and the centre too.", "Densities of states are of both spins, and are converged to about 5%, except beside narrow peaks and in dips. Those at the Fermi level are averaged over about 0.1 eV, so beside a steep edge they take in its tail.", "The rest of the states lies in shells that aren't named, such as most elements' outer s, or in no orbital, as between the atoms. Most metals' empty p shells aren't projected on, so their neighbours' counts and shares take in part of that weight.", "These states are calculated without spin–orbit coupling, which would split In 5p."], "structure": {"cell": {"a": 4.621, "c": 8.313}, "sites": [["Mg", "4f", "1/3", "2/3", 0.5772], ["Rh", "2c", "1/3", "2/3", 0.25], ["In", "2b", 0, 0, 0.25]], "relaxed_in": "r²SCAN", "starting_structure": "a calculated one from the Alexandria database"}, "values": {"filled_shells": {"Rh 4d": {"electrons_per_atom": 8.8, "centre_eV": -2.2, "lower_mark_eV": -3.5, "upper_mark_eV": -1.1}, "In 5s": {"electrons_per_atom": 1.4, "centre_eV": -5.89, "lower_mark_eV": -7.6, "upper_mark_eV": -2.2}, "In 5p": {"electrons_per_atom": 2.7, "centre_eV": -2.8, "lower_mark_eV": -5.2, "upper_mark_eV": -0.4}}, "states_at_the_fermi_level_per_eV_per_atom": 0.56, "mean_states_per_eV_per_atom_in_ranges_from_the_fermi_level": {"−1.5 to 0 eV": 0.46, "−0.3 to 0 eV": 0.48, "0 to 0.3 eV": 0.56, "0 to 1.5 eV": 0.31}, "shares_at_the_fermi_level_percent": {"In 5p": 39, "Rh 4d": 28, "In 5s": 3, "the rest": 29}, "states_at_the_fermi_level_per_eV_per_atom_of_its_element": {"Rh 4d": 0.63, "In 5s": 0.078, "In 5p": 0.87}}, "ground_state": {"method": "r²SCAN", "program": "our DFT code", "energy_above_hull_meV_per_atom": 26, "magnetic_order": "none"}, "notes_on_the_results": {"notes": ["Within 1.5 eV of the Fermi level the density of states, per eV and atom and averaged over about 0.1 eV, is highest (0.58) at +0.05 eV. Within 1.5 eV of the Fermi level it is lowest (0.17) at +1.40 eV."]}, "run_times": {"this_property": ["Our DFT code, r²SCAN single point with density of states (8 atoms, 405 k-points, 2,048-point k-mesh for the density of states): 32 s on 4 vCPUs (AMD EPYC)."]}}